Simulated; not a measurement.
{"formula": "KNaBa2(BO3)2", "space_group": "C2/m", "property": "relaxed structure and formation energy", "method": {"name": "r²SCAN", "program": "dft", "known_error": "On oxides and halides in our tests, it missed measured formation enthalpies by 0.07 eV per atom and volumes by 1% on average. Its competing phases and elements may have used any of our builds. Put on one zero, their energies agreed within 0.13 meV per atom in nine of ten, but about one magnetic run in fifty ended in another state."}, "notes": ["A learned potential took the relaxation's first steps, and DFT finished it. No distortion of lower symmetry was looked for, except any that an order of spins or orbitals brings, so the crystal may be unstable against one.", "The hull is built from a list of measured and predicted phases of these elements, in the same method. Most of those were relaxed by a learned potential and then loosely by DFT, which in a few left the potential's cell as it was.", "A label such as O1 counts that element's sites, in the structure's order.", "Our list of phases has no other structure of this formula, so none was compared.", "The gap in r²SCAN is typically 20 to 30% too narrow, by our tests."], "structure": {"cell": {"a": 9.714, "b": 5.589, "c": 6.526, "beta": 100.76}, "sites": [["K", "2a", 0, 0, 0], ["Na", "2c", 0, 0, 0.5], ["Ba", "4i", 0.3296, 0, 0.2683], ["B", "4i", 0.3384, 0, 0.7338], ["O", "4i", 0.222, 0, 0.8279], ["O", "8j", 0.1032, 0.2877, 0.3187]], "relaxed_in": "r²SCAN", "before_relaxation": {"source": "a calculated one from the Open Quantum Materials Database", "space_group": "C2/m", "cell": {"a": 9.71, "b": 5.606, "c": 6.483, "beta": 101.15}, "sites": [["K", "2a", 0, 0, 0], ["Na", "2c", 0, 0, 0.5], ["Ba", "4i", 0.3305, 0, 0.2671], ["B", "4i", 0.3378, 0, 0.7343], ["O", "4i", 0.2206, 0, 0.8283], ["O", "8j", 0.1032, 0.2873, 0.318]]}}, "values": {"formation_energy_eV_per_atom": -2.72, "energy_above_hull_meV_per_atom": 0, "cohesive_energy_eV_per_atom": 5.67, "band_gap_eV": 4.02, "gap_is_direct": false, "least_direct_gap_eV": 4.14, "density_g_per_cm3": 4.33, "volume_Å3_per_atom": 14.5, "magnetic_order": "none", "dimensions_of_bonding": 3, "is_polar": false, "nearest_neighbours_Å": {"B–O": 1.38, "Na–O": 2.33, "K–O": 2.61, "Ba–O": 2.79}, "neighbours": {"K": "6 O (2 at 2.61 and 4 at 2.67 Å) [KO₆ octahedron, angles 74 to 106°]", "Na": "6 O (4 at 2.33 and 2 at 2.74 Å) [NaO₆ octahedron, uneven bonds]", "Ba": "9 O at 2.79 to 2.91 Å", "B": "3 O (1 at 1.38 and 2 at 1.39 Å)", "O1": "1 B at 1.38 Å, 1 K at 2.61 Å, 1 Na at 2.74 Å and 3 Ba (1 at 2.87 and 2 at 2.89 Å)", "O2": "1 B at 1.39 Å, 1 Na at 2.33 Å, 1 K at 2.67 Å and 3 Ba (1 at 2.79, 1 at 2.87 and 1 at 2.91 Å)"}, "shortest_distances_of_other_pairs_Å": {"Ba–B": 3.02, "K–Na": 3.26, "K–Ba": 3.35, "Na–Ba": 3.45}, "lowest_mixture_of_other_formulas": [{"formula": "KBaBO3", "space_group": "C2/m", "share_of_atoms": 0.5, "formation_energy_eV_per_atom": -2.691, "structure_is_from": "OQMD"}, {"formula": "NaBaBO3", "space_group": "C2/m", "share_of_atoms": 0.5, "formation_energy_eV_per_atom": -2.741, "structure_is_from": "the Materials Project"}], "energy_above_that_mixture_meV_per_atom": -4}, "notes_on_the_results": {"notes": ["Through its 6 O, Na shares faces with 4 Ba, edges with 2 Ba, and corners with 2 Ba and 6 B. Through its 9 O, Ba shares faces with 2 Na and 1 Ba, edges with 1 Na, 4 Ba and 4 B, and corners with 1 Na, 6 Ba and 1 B. Through its 3 O, B shares edges with 4 Ba, and corners with 3 Na and 1 Ba. That count leaves out K.", "The formation energy is relative to bcc K, bcc Na, bcc Ba, α-rhombohedral B and O₂ molecules.", "No moments survive from a start with parallel spins.", "The band gap is indirect, from the zone-boundary point k = (0, 0, 0.5) to Γ. The least direct gap lies at Γ. Here k is in the reciprocal axes of the conventional cell."]}, "run_times": {"relaxation_and_ground_state": ["The learned potential PET-MAD, first guess at the structure, which DFT may not use (12 atoms): 20 s on 4 vCPUs (AMD EPYC).", "r²SCAN single point, 2 runs (12 atoms): 9 s (48 k-points, spin-polarised) and 19 s (245 k-points) on 4 vCPUs.", "r²SCAN relaxation (12 atoms, 48 k-points, 5 steps): 11 s on 4 vCPUs (AMD EPYC).", "r²SCAN single point with band energies (12 atoms, 48 k-points, bands at 122 k-points): 8 s on 16 vCPUs (AMD EPYC).", "r²SCAN single point with band energies, 2 runs (12 atoms, 48 k-points, bands at 10 k-points): 8 to 9 s each on 4 vCPUs.", "Together these used 7.2 vCPU-minutes."]}}